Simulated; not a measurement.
{"formula": "Sc5TiN6", "space_group": "C2/m", "property": "electric field gradients and quadrupole couplings", "method": {"name": "r²SCAN", "program": "dft", "known_error": "In our tests on 74 crystals, 83 quadrupole couplings of various elements lay typically 10% from the measured ones, and within 25% four times in five, though small ones can be far off."}, "notes": ["The gradients are for atoms at rest. Vzz is the tensor's principal value of largest size. A coupling is the size of eQVzz/h, for the isotope's tabulated quadrupole moment Q (Stone, IAEA, INDC(NDS)-0833, 2021). A site's number counts its element's sites in the structure's order."], "caution": "Some of these results are doubtful; see the notes after them.", "structure": {"cell": {"a": 5.443, "b": 9.426, "c": 5.442, "beta": 109.5}, "sites": [["Sc", "2a", 0, 0, 0], ["Sc", "4g", 0, 0.3338, 0], ["Sc", "4h", 0, 0.1666, 0.5], ["Ti", "2d", 0, 0.5, 0.5], ["N", "4i", 0.2579, 0, 0.7439], ["N", "8j", 0.2431, 0.3382, 0.7441]], "relaxed_in": "r²SCAN", "starting_structure": "a calculated one from the Alexandria database"}, "values": {"sites": {"Sc1": {"Vzz_1e21_V_per_m2": 2.23, "asymmetry": 0.14, "Vzz_axis": "towards a neighbouring N", "isotope": "45Sc", "quadrupole_coupling_size_MHz": 11.8, "highest_NQR_line_MHz": 2.53}, "Sc2": {"Vzz_1e21_V_per_m2": -1.11, "asymmetry": 0.01, "Vzz_axis": "towards a neighbouring N", "isotope": "45Sc", "quadrupole_coupling_size_MHz": 5.93, "highest_NQR_line_MHz": 1.27}, "Sc3": {"Vzz_1e21_V_per_m2": 0.16, "asymmetry": 0.19, "Vzz_axis": "at 50° to its shortest bond (to N)", "isotope": "45Sc", "quadrupole_coupling_size_MHz": 0.875, "highest_NQR_line_MHz": 0.187}, "Ti": {"Vzz_1e21_V_per_m2": 0.17, "asymmetry": 0.53, "isotope": "49Ti", "quadrupole_coupling_size_MHz": 0.992, "highest_NQR_line_MHz": 0.206}, "N1": {"Vzz_1e21_V_per_m2": 0.84, "asymmetry": 0.39, "isotope": "14N", "quadrupole_coupling_size_MHz": 0.417, "highest_NQR_line_MHz": 0.354}, "N2": {"Vzz_1e21_V_per_m2": 0.84, "asymmetry": 0.23, "isotope": "14N", "quadrupole_coupling_size_MHz": 0.417, "highest_NQR_line_MHz": 0.337}}}, "ground_state": {"method": "r²SCAN", "program": "dft", "energy_above_hull_meV_per_atom": 0, "magnetic_order": "none"}, "notes_on_the_results": {"notes": ["At Ti, N1 and N2, a coarser mesh of k-points may change the gradient by up to a quarter, or by 0.04 × 10²¹ V/m² where it is small."]}, "run_times": {"this_property": ["r²SCAN single point with electric field gradients, 2 runs (12 atoms): 6 s (9×9×9 k-mesh) and 14 s (1,470 k-points) on 16 vCPUs (AMD EPYC)."]}}